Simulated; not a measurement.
{"material": "Im-3m Fe(110) on Cmcm CaAg(001)", "family": "joints between two conductors", "design": {"substrate": "CaAg", "film": "Fe", "fit": 1}, "method": "One abrupt interface between two stoichiometric slabs in vacuum, at 0 K, with the film strained to the substrate. Indices are on the axes of each space group's standard setting. Each crystal was relaxed beforehand in r²SCAN+rVV10 in VASP. The learned potential PET-MAD ranked its faces and endings, and with D3 chose the arrangement, and but for magnetic metals and some other magnets set the film's thinning and inner displacements and each slab's far face, which DFT holds as they are. r²SCAN+rVV10 in our DFT code (PAW, 480 eV, dipole correction) relaxed up to 6 Å on each side of the interface, and the same atoms of each slab alone, for up to three pairs of endings. The values are those of the pair with the highest work of separation less the cost of its two cuts, which is the potential's less what the bare slabs gain in DFT.", "check_against_measurements": {"summary": "The works were compared with published values for 30 pairs. The 6 pairs of solid elements, whose values rest on estimated surface energies, were 0.27 J/m² off (root mean square), but the 24 of a metal on a carbide, nitride or boride, mostly measured as liquid drops and then raised by 28% (the median by which the solid metals' calculated surface energies exceed their liquids' measured surface tensions), were 1.3 J/m² too high on average, and their differences hardly beat predicting none (1.15 against 1.26 J/m²). The work functions of 41 faces, nearly all of elements, were 0.31 eV off, and 0.11 eV too low on average. Works between other compounds, and the distance, are unchecked. About a fifth of the library was added after this comparison: most of its magnets, ordered alloys and semimetals, every crystal of over 24 atoms, and those with Pr, Nd or a noble gas.", "properties": {"work of separation": {"bar": "missed, with an error in a change of 1.18 J/m², against a bar of 0.45 and 1.44 for predicting no change", "least_change_taken_as_resolved": "1.45 J/m²"}, "contact potential": {"bar": "missed, with an error in a change of 0.41 eV, against a bar of 0.30 and 0.82 for predicting no change", "least_change_taken_as_resolved": "0.45 eV"}}}, "warnings": ["Nothing tests how far the two crystals would react in time, or whether this interface could be grown. Other faces, endings or oxygen contents can give very different values."], "substrate": {"formula": "CaAg", "space_group": "Cmcm", "lattice_lengths_A": [3.979, 11.276, 4.695], "face": "(001)", "cells_in_the_ending": 1, "outer_planes_before_relaxing": "CaAg, CaAg at 2.3 Å", "on_the_relaxed_bare_face": "each element's outermost atom lies at a depth of 0.0 Å for Ca and 0.0 Å for Ag", "bare_work_function_eV": 3.2}, "film": {"formula": "Fe", "space_group": "Im-3m", "lattice_lengths_A": [2.855, 2.855, 2.855], "face": "(110)", "cells_in_the_ending": 1, "outer_planes_before_relaxing": "Fe, Fe at 2.0 Å", "note": "The lattice lengths are the unstrained crystal's, and the bare levels the strained film's.", "bare_work_function_eV": 5.07}, "fit": "8 cells of Fe(110) on 2 of CaAg(001), with [1-10] along [100], in 44.9 Å² and 68 atoms; the film is strained by −1.3% and −1.4% in the plane and +1.5% along its normal", "values": {"work_of_separation_J_per_m2": 2.48, "shortest_distance_across_A": 2.63, "contact_potential_eV": 1.87}, "standard_errors": {}, "definitions": {"work_of_separation_J_per_m2": "The energy to part the interface into two relaxed slabs, with the film still strained.", "shortest_distance_across_A": "The shortest distance between an atom of the substrate and one of the film.", "contact_potential_eV": "The film's work function less the substrate's, on the bare faces that join."}, "search": ["the learned potential PET-MAD, with D3's dispersion, relaxed 32 placings, and has a work of separation of 2.58 J/m² for this one", "CaAg ends, before relaxing and in one cell of its face, in CaAg, CaAg at 2.3 Å", "the potential has no spin, and was given Cr in place of Fe", "in the search, ferromagnetic Fe kept its bulk's structure throughout"], "other_endings": [], "bonding": "shortest distance across 2.63 Å (Fe–Ag, the film's atom first); contacts within 1.17 times their covalent radii and 0.7 Å of both atoms' shortest: Fe–Ag 13.4 per nm² at 2.63–2.86 Å, Fe–Ca 13.4 per nm² at 2.84–3.29 Å", "structure": {"cell_A": [[3.979, 0.0, 0.0], [0.0, 11.276, 0.0], [0.0, 0.0, 35.84]], "symbols": "Ca Ag Ca Ag Ca Ag Ca Ag Ca Ag Ca Ag Ca Ag Ca Ag Ca Ag Ca Ag Fe Fe Fe Fe Fe Fe Fe Fe Fe Fe Fe Fe Fe Fe Fe Fe Fe Fe Fe Fe Fe Fe Fe Fe Fe Fe Fe Fe Fe Fe Fe Fe Fe Fe Fe Fe Fe Fe Fe Fe Fe Fe Fe Fe Fe Fe Fe Fe", "substrate_atoms": 20, "positions_from_the_learned_potential_A": [[1.99, 4.1, 6.93], [1.99, 0.93, 6.95], [0.0, 1.61, 9.19], [3.98, 4.78, 9.18], [1.99, 4.04, 11.49], [1.99, 0.82, 11.49], [3.9, 1.59, 13.8], [0.09, 4.85, 13.82], [2.11, 4.01, 15.99], [1.67, 0.84, 16.28], [3.98, 9.74, 6.93], [0.0, 6.56, 6.95], [1.99, 7.25, 9.19], [1.99, 10.42, 9.18], [3.98, 9.68, 11.49], [3.98, 6.46, 11.49], [2.07, 7.23, 13.8], [1.91, 10.49, 13.82], [3.86, 9.64, 15.99], [0.29, 6.48, 16.29], [2.91, 5.05, 28.91], [2.91, 3.64, 26.86], [2.91, 5.05, 24.82], [2.91, 3.64, 22.77], [2.91, 5.05, 20.72], [2.91, 3.64, 18.67], [0.92, 6.46, 28.91], [0.92, 5.05, 26.86], [0.92, 6.46, 24.82], [0.92, 5.05, 22.77], [0.92, 6.46, 20.72], [0.92, 5.05, 18.67], [2.91, 7.87, 28.91], [2.91, 6.46, 26.86], [2.91, 7.87, 24.82], [2.91, 6.46, 22.77], [2.91, 7.87, 20.72], [2.91, 6.46, 18.67], [0.92, 9.28, 28.91], [0.92, 7.87, 26.86], [0.92, 9.28, 24.82], [0.92, 7.87, 22.77], [0.92, 9.28, 20.72], [0.92, 7.87, 18.67], [2.91, 10.69, 28.91], [2.91, 9.28, 26.86], [2.91, 10.69, 24.82], [2.91, 9.28, 22.77], [2.91, 10.69, 20.72], [2.91, 9.28, 18.67], [0.92, 0.82, 28.91], [0.92, 10.69, 26.86], [0.92, 0.82, 24.82], [0.92, 10.69, 22.77], [0.92, 0.82, 20.72], [0.92, 10.69, 18.67], [2.91, 2.23, 28.91], [2.91, 0.82, 26.86], [2.91, 2.23, 24.82], [2.91, 0.82, 22.77], [2.91, 2.23, 20.72], [2.91, 0.82, 18.67], [0.92, 3.64, 28.91], [0.92, 2.23, 26.86], [0.92, 3.64, 24.82], [0.92, 2.23, 22.77], [0.92, 3.64, 20.72], [0.92, 2.23, 18.67]], "relaxed_positions_A": [[1.99, 4.1, 6.93], [1.99, 0.93, 6.95], [0.0, 1.61, 9.19], [3.98, 4.78, 9.18], [1.99, 4.04, 11.49], [1.99, 0.82, 11.49], [3.91, 1.61, 13.84], [0.07, 4.89, 13.83], [2.12, 4.04, 16.05], [1.71, 0.84, 16.28], [3.98, 9.74, 6.93], [0.0, 6.56, 6.95], [1.99, 7.25, 9.19], [1.99, 10.42, 9.18], [3.98, 9.68, 11.49], [3.98, 6.46, 11.49], [2.06, 7.25, 13.84], [1.91, 10.52, 13.83], [3.85, 9.68, 16.05], [0.26, 6.48, 16.29], [2.92, 5.07, 28.87], [2.92, 3.66, 26.82], [2.92, 5.07, 24.78], [2.92, 3.66, 22.73], [2.92, 5.08, 20.69], [2.93, 3.66, 18.74], [0.93, 6.48, 28.87], [0.93, 5.07, 26.82], [0.93, 6.48, 24.78], [0.93, 5.07, 22.73], [0.92, 6.48, 20.66], [0.9, 5.06, 18.65], [2.92, 7.89, 28.87], [2.92, 6.48, 26.82], [2.92, 7.89, 24.78], [2.92, 6.48, 22.73], [2.92, 7.88, 20.68], [2.88, 6.47, 18.58], [0.93, 9.3, 28.87], [0.93, 7.89, 26.82], [0.93, 9.3, 24.78], [0.93, 7.88, 22.73], [0.93, 9.29, 20.69], [0.9, 7.91, 18.57], [2.92, 10.71, 28.87], [2.92, 9.3, 26.82], [2.92, 10.71, 24.78], [2.92, 9.3, 22.73], [2.93, 10.72, 20.7], [2.92, 9.3, 18.73], [0.93, 0.84, 28.87], [0.93, 10.71, 26.82], [0.93, 0.84, 24.78], [0.93, 10.71, 22.73], [0.94, 0.85, 20.67], [0.96, 10.71, 18.65], [2.92, 2.25, 28.87], [2.92, 0.84, 26.82], [2.92, 2.25, 24.78], [2.93, 0.84, 22.73], [2.93, 2.24, 20.69], [2.97, 0.84, 18.59], [0.93, 3.66, 28.87], [0.93, 2.25, 26.82], [0.93, 3.66, 24.78], [0.94, 2.25, 22.73], [0.93, 3.66, 20.69], [0.96, 2.27, 18.57]], "largest_force_eV_per_A": 0.069}, "run_times": ["structure search with the learned potential PET-MAD and D3 (68 atoms): 75 s on 16 vCPUs (AMD EPYC).", "r²SCAN+rVV10 relaxation of a slab in our DFT code, 2 runs (48 to 68 atoms): 79 to 605 s each on 16 vCPUs (AMD EPYC).", "r²SCAN+rVV10 single point of a slab in our DFT code, 2 runs (48 to 68 atoms): 183 to 480 s each on 16 vCPUs (AMD EPYC).", "r²SCAN+rVV10 relaxation of a slab in our DFT code (20 atoms): 46 s on 16 vCPUs (AMD EPYC).", "r²SCAN+rVV10 single point of a slab in our DFT code (20 atoms): 66 s on 16 vCPUs (AMD EPYC)."]}